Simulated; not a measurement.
{"formula": "KCeP4O12", "space_group": "P2_1/c", "property": "refractive index and optical absorption", "method": {"name": "r²SCAN+U by independent particles, moved to HSE06's gap, without excitons, local fields, phonons or spin–orbit coupling", "program": "dft", "known_error": "We have no test on magnets, and in our tests on 54 other crystals with direct gaps over 1.2 eV, it missed the refractive index measured below the gap by 3% on average."}, "notes": ["Spin–orbit coupling, which is left out, splits a partly filled f shell, and may change the gap and this spectrum markedly.", "The onsets share the error of HSE06's gap. We have no test on such magnets, and in our tests on 44 magnetic insulators of 3d metals HSE06 missed the measured gap by 0.7 eV on average.", "The remaining notes are on the crystal's structure and ground state.", "In our tests on UO₂, CeO₂ and CeF₃, the gap in r²SCAN+U was about 1 to 3 eV too narrow (against the measured gaps in Chen and Kaltsoyannis, J. Phys. Chem. C 126, 11426, 2022; Lukens et al., Chemical Science, 2023; and Itoh et al., Journal of Luminescence, 2009).", "r²SCAN+U can choose the wrong magnetic order, or give one to a crystal that really has none."], "caution": "Some of these results are doubtful; see the notes after them.", "structure": {"cell": {"a": 7.434, "b": 13.29, "c": 12.606, "beta": 126.07}, "sites": [["K", "4e", 0.066, 0.2248, 0.0687], ["Ce", "4e", 0.4679, 0.217, 0.9769], ["P", "4e", 0.012, 0.5978, 0.2458], ["P", "4e", 0.1041, 0.6132, 0.7424], ["P", "4e", 0.3548, 0.6258, 0.1996], ["P", "4e", 0.4549, 0.0889, 0.701], ["O", "4e", 0.0709, 0.5152, 0.8012], ["O", "4e", 0.1045, 0.1398, 0.8874], ["O", "4e", 0.108, 0.6203, 0.1629], ["O", "4e", 0.1906, 0.6026, 0.39], ["O", "4e", 0.1896, 0.1617, 0.3075], ["O", "4e", 0.2039, 0.6899, 0.8485], ["O", "4e", 0.2783, 0.579, 0.7131], ["O", "4e", 0.3448, 0.7073, 0.1153], ["O", "4e", 0.3713, 0.156, 0.5863], ["O", "4e", 0.3755, 0.5225, 0.1429], ["O", "4e", 0.3915, 0.1116, 0.7908], ["O", "4e", 0.4761, 0.1319, 0.1558]], "relaxed_in": "r²SCAN+U (U = 1 eV on Ce)", "starting_structure": "a calculated one from the Materials Project"}, "values": {"refractive_index_at_long_wavelengths": 1.55, "electronic_permittivity": 2.41, "refractive_index_at_589_nm": 1.56, "refractive_index_at_589_nm_by_polarisation": {"along b": 1.55, "along a": 1.56, "perpendicular to the ab plane": 1.58}, "birefringence_at_long_wavelengths": 0.029, "birefringence_at_589_nm": 0.03, "abbe_number": 96, "onset_of_direct_absorption_at_1_per_μm_eV": 6.89, "onset_above_band_gap_eV": 2.09, "onset_of_direct_absorption_at_10_per_μm_eV": 9.94, "direct_absorption_at_589_nm_per_μm": 0, "efficiency_of_an_ideal_solar_cell_0.5_μm_thick_by_direct_absorption_percent": 0.0}, "ground_state": {"method": "r²SCAN+U", "program": "dft", "energy_above_hull_meV_per_atom": 0, "magnetic_order": "ferromagnetic", "kind_of_order_is_decided_in_this_method": false}, "notes_on_the_results": {"notes": ["Every transition is moved up by 2.78 eV, which makes the least direct gap 4.81 eV, as in HSE06. That is also its band gap.", "The transition across r²SCAN+U's least direct gap, at Γ, is forbidden or nearly so: its Kane energy 2|p|²/m is under 0.01 eV. No transition at that point up to 3.0 eV higher has a mean Kane energy of 1 eV.", "Direct absorption that is under 1 per μm, but can still matter in a thick piece, begins at the least direct gap of 4.81 eV.", "Some polarisation reaches 1 per μm at 6.83 eV, and at 7.68 eV all of them do, a spread of 0.85 eV. The first polarisation lies at 6° from c and the last at 5° from a, 43° apart. In between, the strongest absorption falls back to 0.56 per μm, at 7.62 eV.", "Up to 12 eV, the mean ε₂, smoothed by 0.1 eV, has a peak of 0.31 at 9.2 eV.", "The shift exceeds the gap that it corrects, so the strength of the absorption near the edge is uncertain. Where that absorption is strong, the index is uncertain too, even at long wavelengths. In a magnet one shift for all transitions is crude, and those within an ion's own shell, which colour many such crystals, are missing. r²SCAN+U misplaces the f levels of Ce, so the transitions from or to them are unreliable.", "The remaining notes are on the crystal's structure and ground state.", "The magnetic order is undecided, since the lowest states are too close to rank with confidence."]}, "run_times": {"this_property": ["HSE06 single point with band energies (72 atoms, 6 k-points, bands at 7 k-points, spin-polarised): 24 min on 32 vCPUs (AMD EPYC).", "r²SCAN+U single point with independent-particle optics (72 atoms, 40 k-points, 262 empty bands, k·p interpolation between the k-points, spin-polarised): 43 min on 32 vCPUs (AMD EPYC).", "r²SCAN+U single point with independent-particle optics (72 atoms, 40 k-points, 1 k-point for the optics, 149 empty bands, spin-polarised): 10 min on 16 vCPUs (AMD EPYC).", "Together these used 39 vCPU-hours."]}}